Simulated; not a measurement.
{"formula": "TiP2S6", "space_group": "Fdd2", "property": "Pockels effect", "method": {"name": "r²SCAN perturbation theory for χ⁽²⁾, the Raman tensors and the Born charges, and r²SCAN+rVV10 finite displacements for the vibrations at Γ, in a clamped cell at 0 K and at low optical frequency", "program": "The DFT code, with our own scripts for combining those by Veithen, Gonze and Ghosez's formula", "known_error": "In our tests on ten bulk crystals with gaps over 1.5 eV in r²SCAN, a main entry was typically 16% from the measured one and 0.6 to 1.3 times it, but three or four times off against films of AlN and GaN, and other entries were rougher."}, "notes": ["r is in Voigt's notation, with x, y and z along a, b and c. Symmetry gives the entries that aren't listed, and all change sign in the inverted crystal.", "Each largest value is over all polarisations of the light and directions of the field. The field's sense, which isn't given, is the one that makes r positive, and its parts' signs follow that.", "A field E changes the refractive index n by −n³rE/2.", "The remaining notes are on the crystal's structure and ground state.", "The gap in r²SCAN+rVV10 is typically 20 to 30% too narrow, by our tests."], "caution": "The crystal's structure or ground state is in some doubt; see the notes after the results.", "structure": {"cell": {"a": 7.629, "b": 11.147, "c": 21.025}, "sites": [["Ti", "8a", 0, 0, 0], ["P", "16b", 0.112, 0.0626, 0.1625], ["S", "16b", 0.013, 0.23, 0.1722], ["S", "16b", 0.0182, 0.2178, 0.9879], ["S", "16b", 0.0182, 0.2713, 0.329]], "relaxed_in": "r²SCAN+rVV10", "starting_structure": "a calculated one from the Materials Project"}, "values": {"largest_r_pm_per_V": 9.17, "largest_n3r_pm_per_V": 171, "largest_n3r_over_the_permittivity_along_the_field_pm_per_V": 12.6, "of_the_largest_r": {"light_polarised": "along b", "field": "along c", "electrons_part_pm_per_V": 5.09, "ions_part_pm_per_V": 4.08, "clamped_permittivity_along_the_field": 14.0, "vibrations_that_give_most": [{"frequency_cm-1": 292, "part_pm_per_V": 2.1, "kinetic_energy": "68% on S and 30% on Ti"}, {"frequency_cm-1": 241, "part_pm_per_V": 0.94, "kinetic_energy": "85% on S and 14% on Ti"}, {"frequency_cm-1": 391, "part_pm_per_V": -0.62, "kinetic_energy": "80% on S and 20% on P"}]}, "of_the_largest_n3r": {"light_polarised": "along c", "field": "along c", "refractive_index": 2.718, "r_pm_per_V": 8.52, "electrons_part_pm_per_V": 3.48, "ions_part_pm_per_V": 5.04, "vibrations_that_give_most": [{"frequency_cm-1": 292, "part_pm_per_V": 2.63, "kinetic_energy": "68% on S and 30% on Ti"}, {"frequency_cm-1": 241, "part_pm_per_V": 1.41, "kinetic_energy": "85% on S and 14% on Ti"}]}, "of_the_largest_n3r_over_the_permittivity": {"light_polarised": "at θ = 18° from z and φ = 90° from x", "field": "at θ = 51° from z and φ = −90° from x", "refractive_index": 2.681, "r_pm_per_V": 7.31, "electrons_part_pm_per_V": 3.47, "ions_part_pm_per_V": 3.84, "clamped_permittivity_along_the_field": 11.2, "vibrations_that_give_most": [{"frequency_cm-1": 292, "part_pm_per_V": 1.38, "kinetic_energy": "68% on S and 30% on Ti"}, {"frequency_cm-1": 275, "part_pm_per_V": 0.8, "kinetic_energy": "65% on S and 29% on P"}]}, "r_pm_per_V": {"r23": 9.17, "r33": -8.52, "r42": 6.6, "r13": 4.91, "r51": 1.76}, "electrons_parts_pm_per_V": {"r23": 5.09, "r33": -3.48, "r42": 3.94, "r13": 1.27, "r51": 0.79}, "ions_parts_pm_per_V": {"r23": 4.08, "r33": -5.04, "r42": 2.67, "r13": 3.63, "r51": 0.97}, "refractive_indices_for_light_polarised": {"along a": 2.14, "along b": 2.39, "along c": 2.718}}, "ground_state": {"method": "r²SCAN+rVV10", "program": "dft", "energy_above_hull_meV_per_atom": 0, "magnetic_order": "none"}, "notes_on_the_results": {"notes": ["The electrons' response keeps r²SCAN's own gap, which is about 1.6 eV on its k-mesh, though a mesh can miss the band edges. The cell is clamped, as above its acoustic resonances, so the part that a piezoelectric strain adds is left out.", "The remaining notes are on the crystal's structure and ground state.", "The crystal's relaxation began in space group P1 with 18 atoms in the primitive cell, and ended within 0.03 Å of the higher symmetry of space group Fdd2.", "Learned potentials relaxed some other structures of this formula and put them higher, and DFT didn't calculate them, so one may still be lower."]}, "run_times": {"this_property": ["r²SCAN DFPT Raman tensors and χ⁽²⁾ with their ground state (18 atoms, 32 k-points, further k-points of its own for the field's response): 5.9 min on 16 vCPUs (Intel Xeon).", "r²SCAN+rVV10 finite-difference Γ-point phonons with their ground state (18 atoms, 48 k-points): 5.1 min on 16 vCPUs (AMD EPYC).", "r²SCAN DFPT permittivity and Born charges with their ground state (18 atoms, 48 k-points, further k-points of its own for the field's response): 30 s on 16 vCPUs (AMD EPYC).", "Together these used 3.1 vCPU-hours."]}}